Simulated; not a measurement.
{"formula": "PrSb5O12", "space_group": "R-3m", "property": "relaxed structure and formation energy", "method": {"name": "r²SCAN", "program": "our DFT code", "known_error": "On compounds of trivalent lanthanides with 4f in the core in our tests, it missed measured volumes by 1.5% and five formation enthalpies by 0.1 eV per atom on average. Its competing phases and elements may have used any of our builds. Put on one zero, their energies agreed within 0.13 meV per atom in nine of ten, but about one magnetic run in fifty ended in another state."}, "notes": ["A learned potential took the relaxation's first steps, and DFT finished it. No distortion of lower symmetry was looked for, except any that an order of spins or orbitals brings, so the crystal may be unstable against one.", "The values with spin–orbit coupling rest on a further run, with no atom moved. All the others leave it out. In our tests on six compounds, our DFT code and VASP differed by 0.01 eV per atom on average in the coupling's effect on the formation energy.", "The hull is built from a list of measured and predicted phases of these elements, in the same method. Most of those were relaxed by a learned potential and then loosely by DFT, which in a few left the potential's cell as it was.", "A label such as Sb1 counts that element's sites, in the structure's order.", "The formation energy is relative to double hcp Pr, rhombohedral Sb and O₂ molecules.", "Our list of phases has no other structure of this formula, so none was compared.", "Pr is calculated as trivalent, with its 4f electrons held in the core, so their moment and levels are left out. Its PAW file is pslibrary's, regenerated with an added f projector that was set by agreement with VASP.", "Holding 4f in the core leaves false steps in formation energy from one lanthanide to the next. In our tests against measurement, and relative to La₂O₃, the sesquioxides in plain r²SCAN are bound too weakly by 0.4 eV for each Pr, 0.25 for Nd and 0.1 for Sm, and too strongly by up to 0.1 for Tb to Er and 0.2 for Tm. Gd's and Lu's, with 4f in the valence, are 0.15 and 0.2 too weak on that scale. The steps are smaller in alloys. The energy above the hull mostly cancels these steps. A frozen 4f shell overstates the lanthanides' contraction. In our r²SCAN tests against measured cells, insulators' volumes were typically 2% too large with Pr or Nd and 1 to 2% too small with Dy to Tm, against 0.5% too large with Y, La or Lu. Pr's filled 4f level can really lie above the anions' bands, and narrow the gap greatly. Pr₂O₃'s measured optical gap is 3.9 eV (quoted by Boust et al., arXiv:2110.00400), while in our test HSE06 gave 5.3 with Pr's 4f shell frozen.", "The gap in r²SCAN is usually too narrow, unless a real 4f level lies inside it.", "Its values with spin–orbit coupling are our DFT code's without it, plus the changes that VASP finds in r²SCAN, since our DFT code can't add it with our PAW files that hold 4f electrons in the core."], "structure": {"cell": {"a": 7.298, "c": 16.41}, "sites": [["Pr", "3a", 0, 0, 0], ["Sb", "6c", 0, 0, 0.3491], ["Sb", "9d", 0.5, 0, 0.5], ["O", "18h", 0.1245, 0.8755, 0.1331], ["O", "18h", 0.1319, 0.8681, 0.7158]], "relaxed_in": "r²SCAN", "before_relaxation": {"source": "a guess, made by putting other elements into another crystal's structure, and relaxing or resizing it with learned potentials", "space_group": "R-3m", "cell": {"a": 7.299, "c": 16.582}, "sites": [["Pr", "3a", 0, 0, 0], ["Sb", "6c", 0, 0, 0.3486], ["Sb", "9d", 0.5, 0, 0.5], ["O", "18h", 0.1253, 0.8747, 0.1319], ["O", "18h", 0.1328, 0.8672, 0.7157]]}}, "values": {"formation_energy_eV_per_atom": -1.859, "energy_above_hull_meV_per_atom": 0, "band_gap_eV": 3.9, "gap_is_direct": false, "least_direct_gap_eV": 4.09, "density_g_per_cm3": 6.2, "volume_Å3_per_atom": 14.02, "magnetic_order_without_4f_moments": "none", "formation_energy_with_spin_orbit_eV_per_atom": -1.847, "band_gap_with_spin_orbit_eV": 3.89, "least_direct_gap_with_spin_orbit_eV": 4.08, "dimensions_of_bonding": 3, "is_polar": false, "nearest_neighbours_Å": {"Sb–O": 1.98, "Pr–O": 2.67}, "neighbours": {"Pr": "12 O (6 at 2.67 and 6 at 2.69 Å) [PrO₁₂ icosahedron]", "Sb1": "3 O at 1.98 Å [SbO₃ trigonal pyramid]", "Sb2": "6 O at 1.98 Å [SbO₆ octahedron, angles 83 to 97°]", "O1": "2 Sb at 1.98 Å (135° apart) and 1 Pr at 2.69 Å", "O2": "2 Sb at 1.98 Å (135° apart) and 1 Pr at 2.67 Å"}, "shortest_distances_of_other_pairs_Å": {"Pr–Sb": 3.45, "Sb–Sb": 3.65}, "lowest_mixture_of_other_formulas": [{"formula": "SbO2", "space_group": "C2/c", "share_of_atoms": 0.667, "formation_energy_eV_per_atom": -1.499, "structure_is_from": "the Materials Project"}, {"formula": "PrSbO4", "space_group": "P2_1/c", "share_of_atoms": 0.333, "formation_energy_eV_per_atom": -2.529, "structure_is_from": "the Materials Project"}], "energy_above_that_mixture_meV_per_atom": -17}, "notes_on_the_results": {"notes": ["Through its 12 O, Pr shares faces with 6 Sb, and corners with 6 Sb. Through its 3 O, Sb1 shares corners with 3 Pr and 3 Sb (Sb–O–Sb 135°). Through its 6 O, Sb2 shares faces with 2 Pr, and corners with 6 Sb (Sb–O–Sb 135°).", "The relaxed crystal is itself among the listed phases, one built by analogy with a form of LaSb₅O₁₂.", "No moments survive from a start with parallel spins.", "The band gap is indirect, from the zone-boundary point k = (0, 0.5, 1) to the zone-boundary point k = (0.5, 0, 0.5). The least direct gap lies at a point near k = (0.35, 0.17, 0.2). Here k is in the reciprocal axes of the conventional cell.", "In VASP's r²SCAN, the gap with spin–orbit coupling is 3.88 eV, against 3.89 eV without it."]}, "run_times": {"relaxation_and_ground_state": ["The learned potential PET-OMat, first guess at the structure, which DFT may not use (18 atoms): 9 s on 4 vCPUs (AMD EPYC).", "Our DFT code, r²SCAN single point, 2 runs (18 atoms): 19 s (50 k-points, spin-polarised) and 21 s (175 k-points) on 4 vCPUs (Intel Xeon).", "Our DFT code, r²SCAN relaxation (18 atoms, 50 k-points, 6 steps): 12 s on 4 vCPUs (Intel Xeon).", "Our DFT code, r²SCAN single point with band energies, 2 runs (18 atoms, 50 k-points): 11 s (bands at 34 k-points) and 23 s (bands at 33 k-points) on 4 vCPUs (Intel Xeon)."]}}